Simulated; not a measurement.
{"formula": "TiSnO4", "space_group": "I4_1md", "property": "core-level shift in X-ray photoemission", "of": {"line": "O 1s", "reference": "IrO₂, in space group 136"}, "method": {"name": "r²SCAN without spin–orbit coupling, with a core electron taken out of one atom in a supercell of 48 atoms, and the valence electrons relaxed (ΔSCF). Our own script subtracts the reference crystal's result", "program": "VASP 6.6.1, with our DFT code and pydefect 0.10.1 for a charged supercell's images", "known_error": "In our tests on 16 lines of oxides with a gap, 11 shifts were 0.4 to 1.5 eV above the measured ones, by 1.1 on average, and the others, which were Ti's and those of the narrow-gap Bi₂O₂Se, were up to 0.8 below them."}, "notes": ["The hole leaves the supercell charged. The screening part includes a correction of +0.48 eV for its periodic images, with the electrons' permittivity of 5.1 to 5.8 that our DFT code gives in r²SCAN.", "Counted from the valence band's top, as the known error's measurements of such crystals are too, a shift tells as much of that top as of the atom's charge. Counted from the Fermi level, as most spectra are, the line would lie higher by up to that top's real distance from the conduction band. The top is r²SCAN's, whose error differs between kinds of state, so a small shift between two crystals with unlike tops may be the functional's.", "The sites of O are numbered as the structure lists them, and a value without a site is the mean over its atoms.", "A positive shift is a higher binding energy than the reference's. The initial-state part is from the level's depth in the ground state, and the screening part is positive where the hole is screened less well than in the reference. Satellites, vibrations and surfaces are left out.", "The level's depth is from the crystal's own cell, and the screening part from two runs of the supercell with the same settings, with the hole and without. There the hole's atom is a species of its own, and the others may have softer PAW files.", "The reference was calculated at its measured structure.", "The remaining notes are on the crystal's structure and ground state.", "The gap in r²SCAN is typically 20 to 30% too narrow, by our tests."], "structure": {"cell": {"a": 6.618, "c": 6.177}, "sites": [["Ti", "4a", 0, 0, 0], ["Sn", "4a", 0, 0, 0.4978], ["O", "8b", 0, 0.1932, 0.7589], ["O", "8b", 0, 0.1965, 0.2363]], "relaxed_in": "r²SCAN", "starting_structure": "a calculated one from the Alexandria database"}, "values": {"binding_energy_from_the_valence_band_top_eV": 528.24, "binding_energy_shift_eV": -1.76, "initial_state_part_eV": -3.05, "screening_part_eV": 1.29, "binding_energy_from_the_valence_band_top_by_site_eV": {"O1": 528.33, "O2": 528.15}, "binding_energy_shift_by_site_eV": {"O1": -1.67, "O2": -1.85}, "initial_state_part_by_site_eV": {"O1": -3.05, "O2": -3.05}, "screening_part_by_site_eV": {"O1": 1.38, "O2": 1.2}, "counted_from": "the valence band's top", "reference_counted_from": "the Fermi level"}, "ground_state": {"method": "r²SCAN", "program": "our DFT code", "energy_above_hull_meV_per_atom": 49, "magnetic_order": "none"}, "notes_on_the_results": {"notes": ["The remaining notes are on the crystal's structure and ground state.", "Another structure of this formula, one from the Materials Project in space group Cmmm, lies 24 meV per atom below the crystal."]}, "run_times": {"this_property": ["Our DFT code, r²SCAN DFPT permittivity and Born charges with their ground state (12 atoms, 5×5×5 k-mesh, further k-points of its own for the field's response): 10 s on 16 vCPUs (AMD EPYC).", "pydefect, image-charge correction: 3 s on 4 vCPUs (AMD EPYC).", "Its runs, timed or not, include those on its reference."]}}